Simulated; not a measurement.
{"formula": "La6Sb5As", "space_group": "C2/m", "property": "Mössbauer parameters", "of": {"nucleus": "121Sb"}, "method": {"name": "r²SCAN+rVV10", "program": "dft", "known_error": "In our tests its isomer shifts missed 16 measured ones by 0.5 mm/s on average, and its quadrupole couplings missed 83 measured ones of various elements, three of them Sb's, by 10% in the median."}, "notes": ["The parameters are for atoms at rest. Velocities are for the γ ray of 37.13 keV. The coupling is eQVzz, for the ground level's tabulated quadrupole moment Q of −543 mb (Stone, IAEA, INDC(NDS)-0833, 2021). A site's number counts its element's sites in the structure's order.", "The isomer shift is against InSb, from the density at the nucleus by a straight line that is fitted to the measured shifts of 16 sites. In our tests that line put InSb itself at +0.47 mm/s, and not at zero. How well it ranks similar crystals hasn't been tested.", "Spin–orbit coupling is left out, which can move the gradients at and beside Sb. In our tests it moved some heavy elements' by next to nothing, and Bi's in Bi₂Se₃ by over half."], "caution": "Some of these results are doubtful; see the notes after them.", "structure": {"cell": {"a": 7.931, "b": 13.729, "c": 7.927, "beta": 109.47}, "sites": [["La", "4i", 0.258, 0, 0.7458], ["La", "8j", 0.2435, 0.3379, 0.7444], ["Sb", "2a", 0, 0, 0], ["Sb", "4g", 0, 0.3304, 0], ["Sb", "4h", 0, 0.1662, 0.5], ["As", "2d", 0, 0.5, 0.5]], "relaxed_in": "r²SCAN+rVV10", "starting_structure": "a calculated one from the Alexandria database"}, "values": {"sites": {"Sb1": {"isomer_shift_mm_per_s": 1.03, "quadrupole_coupling_mm_per_s": -1.03, "Vzz_1e21_V_per_m2": 2.34, "asymmetry": 0.08, "Vzz_axis": "towards a neighbouring La"}, "Sb2": {"isomer_shift_mm_per_s": 1.03, "quadrupole_coupling_mm_per_s": 0.48, "Vzz_1e21_V_per_m2": -1.1, "asymmetry": 0.05, "Vzz_axis": "towards a neighbouring La"}, "Sb3": {"isomer_shift_mm_per_s": 1.04, "quadrupole_coupling_mm_per_s": 0.06}}, "mean_isomer_shift_mm_per_s": 1.03}, "ground_state": {"method": "r²SCAN+rVV10", "program": "dft", "energy_above_hull_meV_per_atom": 13, "magnetic_order": "none"}, "notes_on_the_results": {"notes": ["At Sb3, a coarser mesh of k-points changes the quadrupole coupling by 0.02 mm/s.", "So its gradient, in 10²¹ V/m², isn't given as a value: Vzz = −0.131 at 45° to its shortest bond (to La) and η = 0.11.", "By Löwdin's projections, Sb1's valence shell holds 1.55 s and 3.91 p electrons, of which the p orbital along the axis of Vzz holds 1.31 electrons, and the two across it 1.30 each on average; Sb2's valence shell holds 1.55 s and 3.91 p electrons, of which the p orbital along the axis of Vzz holds 1.30 electrons, and the two across it 1.31 each on average; Sb3's valence shell holds 1.54 s and 3.91 p electrons, of which the p orbital along the axis of Vzz holds 1.31 electrons, and the two across it 1.30 each on average. These counts move charge from anions to cations, so they compare only between sites with like neighbours, and to about 0.03 electron. In our tests an imbalance of under 0.2 electron followed the gradient poorly. In a few test crystals an s electron was worth about −19 mm/s of shift, and a p electron +1.", "The remaining notes are on the crystal's structure and ground state.", "The ground state's bands, in r²SCAN+rVV10, touch or overlap only slightly, and that functional can close a real gap.", "Spin–orbit coupling takes the ground state's density of states at the Fermi level from 0.07 to 0.09 per eV per atom."]}, "run_times": {"this_property": ["r²SCAN+rVV10 single point with electric field gradients, 2 runs (12 atoms): 23 s (240 k-points) and 38 s (8×8×8 k-mesh) on 16 vCPUs (AMD EPYC).", "r²SCAN+rVV10 single point (12 atoms, 240 k-points): 36 s on 16 vCPUs (AMD EPYC).", "Together these used 26 vCPU-minutes."]}}